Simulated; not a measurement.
{"formula": "Mg6VO8", "space_group": "Fm-3m", "property": "magnetocrystalline anisotropy and orbital moments", "method": {"name": "r²SCAN with spin–orbit coupling", "program": "dft", "known_error": "Our tests hardly cover such a crystal, and so don't give its error."}, "notes": ["These values belong to the calculated collinear order, which may well not be the real one, and another order would have others.", "The finest k-mesh has 343 points, with a smearing of 0.05 eV.", "By its cubic symmetry the crystal has no anisotropy of second order.", "The remaining notes are on the crystal's structure and ground state.", "r²SCAN+U can choose the wrong magnetic order, or give one to a crystal that really has none.", "A U can give moments to a compound with one d electron that really has none, as it does the metal SrVO₃, and VO₂, whose ions really pair."], "caution": "Some of these results are doubtful; see the notes after them.", "values": {}, "structure": {"cell": {"a": 8.399}, "sites": [["Mg", "24d", 0, 0.25, 0.25], ["V", "4a", 0, 0, 0], ["O", "8c", 0.25, 0.25, 0.25], ["O", "24e", 0.2305, 0, 0]], "relaxed_in": "r²SCAN+U (U = 1 eV on V)", "starting_structure": "a calculated one from the Alexandria database"}, "ground_state": {"method": "r²SCAN+U", "program": "dft", "energy_above_hull_meV_per_atom": 25, "magnetic_order": "ferromagnetic", "kind_of_order_is_decided_in_this_method": false}, "notes_on_the_results": {"notes": ["The cell in which it was calculated lacks the crystal's cubic symmetry, so the constant below is only that cell's error, and isn't given as a value.", "These values may be far off, even in sign, since it is an insulator whose V has 1 of one spin's d orbitals, and none of the other's, over 80% full.", "The anisotropy is from self-consistent runs with spin–orbit coupling, since second variation fails for it. In r²SCAN, without the coupling, the spin moments within atomic spheres are V 0.79 μB. This calculation leaves out the U, so its moments and gap differ from the ground state's. The net spin moment gives μ₀M = 0.08 T. Without spin–orbit coupling, and on a rough k-mesh, the gap is about 0.6 eV. With the coupling, the narrowest in the self-consistent runs is 0.54 eV.", "The easiest direction comes out as c. Spins along [1 −1 0] cost 0.059 meV per magnetic atom more, and along [110], the hardest, 0.084. The barrier between the first two is K = 0.064 MJ/m³. In our tests on insulators semilocal functionals have missed by as much as this K, so which direction is easiest is in some doubt.", "No orbital moments are given, since they come from second variation, which fails for this crystal.", "The anisotropy field 2|K|/M would be 2.04 T and the hardness 3.60, but no field, magnetic hardness or energy product is given as a value where μ₀M is under 0.2 T.", "The remaining notes are on the crystal's structure and ground state.", "The magnetic order is undecided, since the lowest states are too close to rank with confidence.", "The gap depends on the order: in r²SCAN+U and on the same k-points, another state, with opposed spins and no net moment, has a gap that is 0.26 eV wider."]}, "run_times": {"this_property": ["r²SCAN single point with force-theorem magnetic anisotropy, stopped by an error (15 atoms, 4×4×4 k-mesh, spin-polarised): 17 s on 16 vCPUs (AMD EPYC).", "r²SCAN single point, 2 runs (15 atoms, spin-polarised): 17 s (4×4×4 k-mesh) and 27 s (5×5×5 k-mesh) on 4 vCPUs (AMD EPYC).", "pymatgen, Ewald sums of magnetic dipoles: 1 s on 4 vCPUs (AMD EPYC).", "r²SCAN+SOC single point, 6 runs (15 atoms): from 29 s (5×5×5 k-mesh) to 87 s (7×7×7 k-mesh) on 16 vCPUs (AMD EPYC), summing to 5.3 min.", "Together these used 93 vCPU-minutes."]}}